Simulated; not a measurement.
{"material": "Al0.67Sc0.33N with In on 12.5% of the cation sites, stress-free", "wanted": "its permittivity, stiffness and piezoelectric constants", "series": ["Wurtzites with 6 In on cation sites, in a cell of 48 formula units, stress-free: the host changes", "Al0.67Sc0.33N with 6 X on cation sites, in a cell of 48 formula units, stress-free: the element X changes", "Al0.67Sc0.33N with n In on cation sites, in a cell of 48 formula units, stress-free: the number n changes"], "method": "Plane-wave PAW DFT in our DFT code, at 0 K, in a neutral periodic cell of 48 formula units, Al26Sc16In6N48, with a smooth cutoff centred at 570 eV (510 in HSE06). Structures were searched with the learned potential PET-MAD, and relaxed on the forces of r²SCAN+rVV10. The cations are in one fixed quasi-random arrangement. The cell's a and c are relaxed, and it keeps its hexagonal shape. Values in r²SCAN, PBEsol, LDA and HSE06 are each relaxed again in that functional, on its own lattice. Gaps are between the last filled and the first empty level on four k-points that include Γ, after a search for lower electronic states. Optical permittivities and Born charges are by perturbation theory, on k-points that our DFT code refines. The ions' harmonic response, the stiffness and the Berry phases are by finite differences on the k-point (¼, ¼, ¼), and in HSE06 on those four points.", "definitions": "Permittivities are relative and at fixed strain, stiffnesses are at fixed field, and piezoelectric constants are the proper ones. All are those of one domain, with no part from moving walls, hopping defects or a change of phase. Axis 3 is c, from a cation to the anion that it bonds along c, and the tensors are averaged about it. d33f = e33/C33 and e31f = e31 − e33·C13/C33 are a clamped film's, kt² = e33²/(e33² + ε₀·ε33·C33), and the sound speed is the longitudinal one at open circuit. The effective polar frequency is that at which one vibration with all the Born charges' strength would give the ions' part of the permittivity. The shifts are means along axis 3, for a field or a strain along it, and linearity is tested only there. Coordinations are Hoppe's effective ones.", "known_errors": ["Mean errors of r²SCAN+rVV10 against measurements at room temperature, with marks that were set beforehand: undoped wurtzites' stiffness, 5% on 15 values (mark 10%); undoped wurtzites' piezoelectric constants, 17% on 6 values (mark 20%); undoped wurtzites' static permittivity, 8% on 5 values (mark 15%); AlScN's stiffness, 5% on 14 values (mark 10%) and 8% on 6 changes with doping (mark 50%); AlScN's piezoelectric constants e, 10% on 11 values (mark 20%) and 22% on 2 changes with doping (mark 50%); AlScN's piezoelectric constants d, 13% on 7 values (mark 30%); d33 in wurtzite alloys other than AlScN, 57% on 4 values (mark 30%), which misses; their gain in d33, 37% on 6 changes with doping (mark 50%); AlN alloys' coupling, 36% on 7 values (mark 30%) and 65% on 2 changes with doping (mark 50%), which misses; AlN alloys' sound speed, 6% on 5 values (mark 7%) and 20% on 3 changes with doping (mark 50%); AlN alloys' static permittivity, 19% on 8 values (mark 20%); wurtzites' optical permittivity, 12% on 11 values (mark 10%) and 37% on 5 changes with doping (mark 50%), which misses.", "For AlN and its alloys alone, the sizes were off by these amounts: static permittivity −35 to +15% (9 values); constants e −13 to +24% (14 values); constants d −22 to +28% (9 values); coupling −4 to +94% (7 values); stiffness −16 to +14% (19 values); optical permittivity −6 to −3% (3 values).", "Most alloys' measured values are films' or resonators', and laboratories differ by up to about half, so that error may not all be the method's. Strained films, GaN's piezoelectric constants and hosts other than AlN, GaN and ZnO weren't checked against measurements.", "Against denser k-meshes, in three alloys, the semilocal permittivities, stiffnesses and e33 moved by 0.2% at most, and the shears' e by under 2%.", "In 8 polar cells VASP, along our DFT code's patterns of shifts, differed on average by 12.6% in the ions' part of ε33, 1.2% in e33 and 0.3% in C33.", "In 12 nitride alloys, the standard deviation between two or three quasi-random arrangements was 0 to 8% in e33, 1 to 12% in d33f and 0 to 5% in ε33."], "phases": {"wurtzite": {"static_permittivity_33": {"r²SCAN+rVV10": 13.25, "r²SCAN": 13.23, "PBEsol": 14.1, "LDA": 13.89, "HSE06": 12.95}, "static_permittivity_11": {"r²SCAN+rVV10": 9.83, "r²SCAN": 9.88, "PBEsol": 10.42, "LDA": 10.21, "HSE06": 9.59}, "optical_permittivity_33": {"r²SCAN+rVV10": 5.49, "r²SCAN": 5.47, "PBEsol": 6.03, "LDA": 5.96, "HSE06": 5.19}, "optical_permittivity_11": {"r²SCAN+rVV10": 5.23, "r²SCAN": 5.21, "PBEsol": 5.69, "LDA": 5.63, "HSE06": 4.95}, "e33_C_per_m2": {"r²SCAN+rVV10": 2.35, "r²SCAN": 2.24, "PBEsol": 2.41, "LDA": 2.56, "HSE06": 2.31}, "e31_C_per_m2": {"r²SCAN+rVV10": -0.71, "r²SCAN": -0.67, "PBEsol": -0.71, "LDA": -0.76, "HSE06": -0.68}, "e15_C_per_m2": {"r²SCAN+rVV10": -0.27, "r²SCAN": -0.25, "PBEsol": -0.27, "LDA": -0.29, "HSE06": -0.26}, "d33_pm_per_V": {"r²SCAN+rVV10": 21.0, "r²SCAN": 19.1, "PBEsol": 24.6, "LDA": 26.9, "HSE06": 19.9}, "d31_pm_per_V": {"r²SCAN+rVV10": -7.8, "r²SCAN": -7.1, "PBEsol": -9.1, "LDA": -9.9, "HSE06": -7.4}, "d15_pm_per_V": {"r²SCAN+rVV10": -2.9, "r²SCAN": -2.8, "PBEsol": -3.2, "LDA": -3.2, "HSE06": -2.7}, "d33f_pm_per_V": {"r²SCAN+rVV10": 11.32, "r²SCAN": 10.64, "PBEsol": 12.61, "LDA": 13.15, "HSE06": 10.99}, "e31f_C_per_m2": {"r²SCAN+rVV10": -2.16, "r²SCAN": -2.0, "PBEsol": -2.3, "LDA": -2.53, "HSE06": -2.08}, "thickness_coupling_kt2_percent": {"r²SCAN+rVV10": 18.5, "r²SCAN": 16.9, "PBEsol": 19.6, "LDA": 21.5, "HSE06": 18.1}, "C33_GPa": {"r²SCAN+rVV10": 208, "r²SCAN": 211, "PBEsol": 191, "LDA": 195, "HSE06": 210}, "C11_GPa": {"r²SCAN+rVV10": 290, "r²SCAN": 289, "PBEsol": 275, "LDA": 288, "HSE06": 294}, "C12_GPa": {"r²SCAN+rVV10": 146, "r²SCAN": 142, "PBEsol": 142, "LDA": 152, "HSE06": 143}, "C13_GPa": {"r²SCAN+rVV10": 129, "r²SCAN": 125, "PBEsol": 126, "LDA": 135, "HSE06": 127}, "C44_GPa": {"r²SCAN+rVV10": 92, "r²SCAN": 91, "PBEsol": 85, "LDA": 89, "HSE06": 94}, "sound_speed_along_c_km_per_s": {"r²SCAN+rVV10": 8.0, "r²SCAN": 8.01, "PBEsol": 7.72, "LDA": 7.79, "HSE06": 8.02}, "gap_eV": {"r²SCAN+rVV10": 3.35, "r²SCAN": 3.36, "PBEsol": 2.86, "LDA": 3.0, "HSE06": 4.11}, "lattice_constants_A": {"r²SCAN+rVV10": [3.311, 5.095], "r²SCAN": [3.314, 5.114], "PBEsol": [3.313, 5.089], "LDA": [3.289, 5.034], "HSE06": [3.311, 5.1]}, "what_explains_them_in_r²SCAN+rVV10": {"c_over_a": 1.539, "mean_u": 0.3936, "least_and_most_buckling_of_a_column_A": [0.38, 0.67], "volume_per_cation_site_A3": 24.18, "density_g_per_cm3": 3.98, "by_element": {"Al": {"coordination": 4.0, "bond_A": 1.911, "bader_charge_e": 2.49, "born_charge_11_33_e": [2.66, 2.73], "shift_against_N_pm_per_MV_per_cm": 0.25, "shift_against_N_pm_per_percent_of_strain": 0.9}, "Sc": {"coordination": 4.0, "bond_A": 2.084, "bader_charge_e": 1.89, "born_charge_11_33_e": [3.0, 3.29], "shift_against_N_pm_per_MV_per_cm": 0.46, "shift_against_N_pm_per_percent_of_strain": 2.26}, "In": {"coordination": 4.0, "bond_A": 2.139, "bader_charge_e": 1.53, "born_charge_11_33_e": [2.71, 3.02], "shift_against_N_pm_per_MV_per_cm": 0.42, "shift_against_N_pm_per_percent_of_strain": 1.78}, "N": {"coordination": 3.7, "bond_A": 1.972, "bader_charge_e": -2.17, "born_charge_11_33_e": [-2.78, -2.95]}}, "largest_shear_stress_that_the_held_shape_leaves_GPa": 0.4, "effective_polar_frequency_11_33_per_cm": [584, 477], "ions'_part_of_the_permittivity_33": {"linear": 7.76, "between fields of ±1 MV/cm": 7.75}, "with_the_ions_clamped": {"e33_C_per_m2": -0.58, "C33_GPa": 351}, "ions'_part_of_e33_C_per_m2": {"linear": 2.93, "between strains of ±0.5%": 2.93}}}}, "changes": {"from": "AlN with Sc on 33.3% of the cation sites, stress-free", "the wurtzite phase's static permittivity along c": {"r²SCAN+rVV10": 0.32, "r²SCAN": 0.34, "PBEsol": 0.19, "LDA": 0.13, "HSE06": 0.17, "methods_agree_on_the_sign": "yes"}, "the wurtzite phase's e33, in C/m²": {"r²SCAN+rVV10": -0.17, "r²SCAN": -0.17, "PBEsol": -0.28, "LDA": -0.29, "HSE06": -0.22, "methods_agree_on_the_sign": "yes"}, "the wurtzite phase's d33 with its plane clamped, in pm/V": {"r²SCAN+rVV10": -0.74, "r²SCAN": -0.68, "PBEsol": -1.91, "LDA": -2.14, "HSE06": -1.18, "methods_agree_on_the_sign": "yes"}, "the wurtzite phase's thickness coupling kt², in %": {"r²SCAN+rVV10": -2.5, "r²SCAN": -2.4, "PBEsol": -4.4, "LDA": -4.9, "HSE06": -3.3, "methods_agree_on_the_sign": "yes"}, "the wurtzite phase's C33, in GPa": {"r²SCAN+rVV10": -1, "r²SCAN": -2, "PBEsol": 6, "LDA": 8, "HSE06": 2, "methods_agree_on_the_sign": "no"}}, "r²SCAN+rVV10_structure_of_the_wurtzite_phase": {"cell_A": [[9.933, 0.0, 0.0], [0.0, 11.47, 0.0], [0.0, 0.0, 10.189]], "fractional_positions": {"Al": "0.9994 0.0080 0.0018; 0.1665 0.2388 0.0089; 0.9945 0.1566 0.2487; 0.9911 0.0065 0.5017; 0.9945 0.1587 0.7573; 0.1580 0.9280 0.2549; 0.9951 0.4984 0.5077; 0.9958 0.6728 0.7540; 0.1595 0.9225 0.7508; 0.3387 0.1646 0.2586; 0.5060 0.4060 0.2642; 0.5131 0.2459 0.5016; 0.3412 0.4972 0.0168; 0.4984 0.7532 0.9995; 0.5092 0.9210 0.2571; 0.5081 0.7536 0.5035; 0.5035 0.9136 0.7451; 0.8346 0.2381 0.0039; 0.6668 0.1615 0.2570; 0.6704 0.0027 0.5029; 0.8294 0.2416 0.5026; 0.6727 0.1592 0.7478; 0.8316 0.9286 0.2525; 0.6696 0.4999 0.5028; 0.6672 0.6753 0.7527; 0.8369 0.9245 0.7512", "Sc": "0.1670 0.4082 0.2358; 0.9995 0.4942 0.9932; 0.1641 0.7573 0.9880; 0.1603 0.7574 0.5045; 0.3306 0.9965 0.0073; 0.5007 0.2505 0.0001; 0.3373 0.9944 0.4828; 0.3345 0.1579 0.7420; 0.5038 0.4163 0.7362; 0.3379 0.6782 0.2399; 0.3363 0.5042 0.4814; 0.3403 0.6721 0.7501; 0.6661 0.0005 0.9942; 0.8307 0.4042 0.2548; 0.8317 0.7614 0.9865; 0.6631 0.6699 0.2456", "In": "0.1580 0.2479 0.4947; 0.1706 0.4144 0.7620; 0.9974 0.6744 0.2478; 0.8310 0.4080 0.7423; 0.6630 0.4991 0.0000; 0.8245 0.7564 0.5060", "N": "0.9967 0.0006 0.1897; 0.1661 0.2256 0.1983; 0.9798 0.1602 0.4341; 0.1508 0.4268 0.4404; 0.9981 0.0015 0.6899; 0.1507 0.2374 0.7045; 0.0005 0.1682 0.9466; 0.1835 0.4052 0.9806; 0.9932 0.4970 0.1915; 0.1694 0.7740 0.1934; 0.9969 0.6552 0.4570; 0.1447 0.9291 0.4392; 0.0014 0.5151 0.6959; 0.1549 0.7590 0.7139; 0.9970 0.6654 0.9385; 0.1530 0.9322 0.9364; 0.3370 0.0002 0.2226; 0.5028 0.2454 0.2081; 0.3508 0.1731 0.4465; 0.5173 0.4066 0.4533; 0.3325 0.9812 0.6923; 0.5171 0.2383 0.6890; 0.3255 0.1661 0.9473; 0.4830 0.4189 0.9390; 0.3520 0.4933 0.2091; 0.5031 0.7710 0.1833; 0.3435 0.6856 0.4491; 0.5231 0.9105 0.4428; 0.3351 0.5055 0.6829; 0.5167 0.7576 0.6885; 0.3425 0.6583 0.9639; 0.4956 0.9060 0.9312; 0.6650 0.0043 0.2011; 0.8308 0.2292 0.1908; 0.6690 0.1635 0.4449; 0.8327 0.4105 0.4657; 0.6685 0.9975 0.6948; 0.8354 0.2272 0.6876; 0.6764 0.1703 0.9334; 0.8335 0.3950 0.9545; 0.6568 0.4905 0.2100; 0.8255 0.7732 0.1932; 0.6520 0.6578 0.4471; 0.8320 0.9340 0.4411; 0.6675 0.5201 0.6891; 0.8327 0.7583 0.7204; 0.6531 0.6763 0.9393; 0.8462 0.9345 0.9347"}}, "run_times": ["one phase's search with PET-MAD, and its r²SCAN+rVV10 relaxations in our DFT code, 2 runs (96 atoms): 137 to 178 s each on 8 vCPUs (AMD EPYC).", "r²SCAN+rVV10 relaxations and responses to fields and strains, for 1 phase, in our DFT code (96 atoms): 62 s on one H200.", "the phases relaxed again in r²SCAN, in our DFT code, with steps from PET-MAD (96 atoms): 53 s on 8 vCPUs (AMD EPYC).", "r²SCAN relaxations and responses to fields and strains, for 1 phase, in our DFT code (96 atoms): 43 s on one H200.", "the phases relaxed again in PBEsol, in our DFT code, with steps from PET-MAD (96 atoms): 41 s on 8 vCPUs (AMD EPYC).", "PBEsol relaxations and responses to fields and strains, for 1 phase, in our DFT code (96 atoms): 40 s on one H200.", "the phases relaxed again in LDA, in our DFT code, with steps from PET-MAD (96 atoms): 33 s on 8 vCPUs (AMD EPYC).", "LDA relaxations and responses to fields and strains, for 1 phase, in our DFT code (96 atoms): 42 s on one H200.", "HSE06 relaxations and responses to fields and strains, for 1 phase, in our DFT code (96 atoms): 139 s on one H200."]}